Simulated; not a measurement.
{"formula": "CuMg7O8", "space_group": "P4/mmm", "property": "magnetic ground state among collinear orders", "method": {"name": "r²SCAN", "program": "dft", "known_error": "On oxides and halides that come out as metals without a U in our tests, it told rightly whether a magnet has a net moment or is an antiferromagnet in 25 of 44, and gave moments to 32 of 38 that have no magnetic order."}, "notes": ["The moments are spins alone, and a site's is that within a sphere whose radius is about 0.4 of its atom's shortest bond.", "A label such as O2 counts that element's sites, in the structure's order.", "Without a U, r²SCAN can turn an insulating oxide or halide with moments into a metal.", "r²SCAN can give a metal moments that are too large, or that the real one lacks, and can choose the wrong order."], "caution": "Some of these results are doubtful; see the notes after them.", "values": {"magnetic_order": "ferromagnetic", "kind_of_order_is_decided_in_this_method": false, "net_moment_μB_per_formula_unit": 1.0, "magnetisation_T": 0.078, "site_moments_μB": {"Cu": 0.65, "O2": 0.11, "O3": 0.07}, "spin_polarisation_at_fermi_level_percent": -83, "list_of_orders": [{"order": "spins opposed in none of the Cu–Cu pairs at 4.21 Å and all at 8.38 Å", "energy_meV_per_magnetic_atom": -0.2}, {"order": "parallel spins", "energy_meV_per_magnetic_atom": 0}, {"order": "spins opposed in 1/4 of the Cu–Cu pairs at 4.21 Å and none at 8.38 Å", "energy_meV_per_magnetic_atom": 0.3}, {"order": "spins opposed in half of the Cu–Cu pairs at 4.21 Å and all at 8.38 Å (0.5 μB on Cu)", "energy_meV_per_magnetic_atom": 50}, {"order": "spins opposed in all of the Cu–Cu pairs at 4.21 Å and none at 8.38 Å (0.3 μB on Cu)", "energy_meV_per_magnetic_atom": 77}]}, "structure": {"cell": {"a": 4.211, "c": 8.381}, "sites": [["Cu", "1a", 0, 0, 0], ["Mg", "1b", 0, 0, 0.5], ["Mg", "1c", 0.5, 0.5, 0], ["Mg", "1d", 0.5, 0.5, 0.5], ["Mg", "4i", 0, 0.5, 0.248], ["O", "2e", 0, 0.5, 0.5], ["O", "2f", 0, 0.5, 0], ["O", "2g", 0, 0, 0.2507], ["O", "2h", 0.5, 0.5, 0.2492]], "relaxed_in": "r²SCAN", "starting_structure": "a calculated one, made by putting other elements into a structure from the Materials Project or the Crystallography Open Database and relaxing it with the learned potential PET-OMat"}, "ground_state": {"method": "r²SCAN", "program": "dft", "energy_above_hull_meV_per_atom": 23}, "notes_on_the_results": {"notes": ["By their coarse meshes of k-points, the list's energies can be several meV off.", "The polarisation is averaged over about 0.1 eV, and is negative since it favours the minority spin.", "The magnetic order is undecided, since the lowest states are too close to rank with confidence. One of them has opposed spins and no net moment, and the values are for another. The pairs that O bridges at over 140° are Cu–O–Cu at 4.21 Å (180°).", "This is the lowest state found from eight collinear starts. The list's distances and energies, per Cu, are from rougher runs with fewer k-points, on the structure relaxed from parallel spins. With the full k-points, and relaxed only where that promised a gain, the best other state lies 0.5 meV per Cu higher. The list leaves out further states, from +51 up.", "The Cu ions lie on a symmetry axis and, by a rough count from the net moment, may have their d level partly filled, and no run started from a Jahn–Teller distortion that alternates from ion to ion. So r²SCAN could have missed a gap that needs such a distortion, or an order of the orbitals or charges.", "The ground state's Fermi level lies about 1.2 eV below a gap of about 1.9 eV, with 1 hole between them for every 16 atoms. The majority spin has a gap of 3.18 eV, with the Fermi level within 0.05 eV of its lower edge."]}}